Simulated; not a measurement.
{"formula": "VCrCo", "space_group": "P4/nmm", "property": "optical response and colour of a metal", "method": {"name": "r²SCAN", "program": "dft", "known_error": "In our tests on 21 metals, its reflectance near 633 nm missed the measured one by 4 percentage points in the median, but by 19 to 28 in copper, TiN and AuAl₂, and in an earlier test by 38 in VN."}, "notes": ["The spectrum is that of independent particles, without local fields or spin–orbit coupling. The free electrons' damping isn't calculated, but taken as 0.1 eV. The transitions between bands are smeared by 0.1 eV, and their lifetimes, which would smooth peaks and dips, are left out.", "A reflectance is a flat surface's at normal incidence, and the colour is that of its mirror reflection in daylight. They and ε are means over polarisations. The film is free-standing and has that mean ε, and the sunlight is AM1.5G. The sphere is far smaller than the wavelength, and a value for a range is a mean over photon energy.", "These are the figures of the magnetic order that is given, and can change much with that order. The plasma energy and colour can be far off if the moments are false.", "The lowest plasmon is taken as the first energy at which ε₁ rises through zero with an ε₂ under 2, or under 5 if that zero is sharp. The strongest peak of energy loss can lie far higher. Over 8 eV ε₁ often grazes zero, so the plasmon can be many eV wide, and another zero could have counted. Its energy hasn't been tested against measurement.", "The remaining notes are on the crystal's structure and ground state.", "r²SCAN puts the magnetic metals Cr, Fe and Co too low in energy beside many of their compounds, so one that has been made can seem unstable, most of all where that element is among its competing phases.", "r²SCAN can give a metal moments that are too large, or that the real one lacks, and can choose the wrong order."], "structure": {"origin_choice": 2, "cell": {"a": 2.912, "c": 8.61}, "sites": [["V", "2c", 0.25, 0.25, 0.2402], ["Cr", "2c", 0.25, 0.25, 0.5836], ["Co", "2c", 0.25, 0.25, 0.9156]], "relaxed_in": "r²SCAN", "starting_structure": "a calculated one from the Alexandria database"}, "values": {"unscreened_plasma_energy_of_free_electrons_eV": 2.9, "least_unscreened_plasma_energy_over_polarisations_eV": 1.66, "polarisation_of_plasmon_and_onset": "across c", "lowest_plasmon_eV": 16.57, "interband_onset_eV": null, "reflectance_percent": {"450 nm": 59, "550 nm": 60, "633 nm": 58, "650 nm": 58}, "permittivity_at_633_nm": {"ε1": 12, "ε2": 34}, "interband_ε2": {"0.5 eV": 54, "0.75 eV": 33, "1 eV": 26, "1.25 eV": 35, "1.5 eV": 39, "2 eV": 34, "3 eV": 29, "5 eV": 8.5}, "colour_CIELAB": {"L*": 81, "a*": 0, "b*": 0, "C*": 0}, "sunlight_absorbed_by_an_opaque_piece_percent": 41, "daylight_through_a_10_nm_film_percent": 12, "width_of_hyperbolic_range_eV": 0.0, "absorption_of_a_small_sphere_in_water_um2_per_um3": {"400 to 700 nm": 7.7, "700 to 1350 nm": 2.7}, "mean_interband_ε2_from_800_to_2500_nm": 35}, "ground_state": {"method": "r²SCAN", "program": "dft", "energy_above_hull_meV_per_atom": 71, "magnetic_order": "antiferromagnetic"}, "notes_on_the_results": {"notes": ["The free electrons' plasma energy is 2.90 eV (3.4 across c and 1.7 along c). The plasmon is given for light polarised across c, where the crystal conducts best. That polarisation's ε₁ first rises through zero at 0.70 eV, but with an ε₂ of 34 that is too damped to count as a plasmon. The lowest zero that is sharp, or has little loss, is the plasmon at 16.57 eV.", "Up to 8 eV, the mean ε₂ of the transitions between bands has a local peak of 40 at 1.5 eV. For light polarised across c, the ε₂ of the transitions between bands is already over 1 at 0.3 eV, the lowest energy that is looked at, so no onset is given. A clear window, in which it stays under 1 just above the plasmon, is looked for only where the plasmon lies under 5 eV.", "The absorption of a small sphere of it in water has no strong, clear peak between 0.5 and 5 eV, but rises to 47 μm² per μm³ by 5 eV. The sphere's plasmon needs ε₁ near −3.5 and a small ε₂.", "From 0.3 eV, the lowest energy that is looked at, to 0.69 eV, ε₁ is negative for one polarisation and positive for another, and that is the widest of several such stretches. But to count as hyperbolic it has to be larger in size than ε₂ in both, and no such range is 0.05 eV wide. Within that stretch it comes nearest at 0.30 eV, where ε is −63 + 91i across c and 40 + 59i along c."]}, "run_times": {"this_property": ["r²SCAN single point with independent-particle optics (12 atoms, 576 k-points, 288-point k-mesh for the optics, 198 bands, k·p interpolation between the k-points, spin-polarised): 90 s on 16 vCPUs (AMD EPYC)."]}}